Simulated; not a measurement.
{"formula": "Ag3SbTe3", "space_group": "R-3", "property": "Mössbauer parameters", "of": {"nucleus": "121Sb"}, "method": {"name": "r²SCAN+rVV10", "program": "dft", "known_error": "In our tests its isomer shifts missed 16 measured ones by 0.5 mm/s on average, and its quadrupole couplings missed 83 measured ones of various elements, three of them Sb's, by 10% in the median."}, "notes": ["The parameters are for atoms at rest. Velocities are for the γ ray of 37.13 keV. The coupling is eQVzz, for the ground level's tabulated quadrupole moment Q of −543 mb (Stone, IAEA, INDC(NDS)-0833, 2021).", "The isomer shift is against InSb, from the density at the nucleus by a straight line that is fitted to the measured shifts of 16 sites. In our tests that line put InSb itself at +0.47 mm/s, and not at zero. How well it ranks similar crystals hasn't been tested.", "Spin–orbit coupling is left out, which can move the gradients at and beside Sb and Te. In our tests it moved some heavy elements' by next to nothing, and Bi's in Bi₂Se₃ by over half.", "The remaining notes are on the crystal's structure and ground state.", "r²SCAN+rVV10 puts Cu's and Ag's filled d levels too high, so such a compound's gap is typically 0.6 to 1.1 eV too narrow, and can close."], "structure": {"cell": {"a": 7.657, "c": 22.46}, "sites": [["Ag", "18f", 0.0087, 0.3643, 0.3655], ["Sb", "6c", 0, 0, 0.1686], ["Te", "18f", 0.0008, 0.68, 0.4273]], "relaxed_in": "r²SCAN+rVV10", "starting_structure": "a calculated one from the Alexandria database"}, "values": {"sites": {"Sb": {"isomer_shift_mm_per_s": -6.45, "quadrupole_coupling_mm_per_s": -0.23, "Vzz_1e21_V_per_m2": 0.52, "asymmetry": 0, "Vzz_axis": "along c"}}}, "ground_state": {"method": "r²SCAN+rVV10", "program": "dft", "energy_above_hull_meV_per_atom": 36, "magnetic_order": "none"}, "notes_on_the_results": {"notes": ["By Löwdin's projections, Sb's valence shell holds 1.94 s and 2.68 p electrons, of which the p orbital along the axis of Vzz holds 0.90 electrons, and the two across it 0.89 each on average. These counts move charge from anions to cations, so they compare only between sites with like neighbours, and to about 0.03 electron. In our tests an imbalance of under 0.2 electron followed the gradient poorly. In a few test crystals an s electron was worth about −19 mm/s of shift, and a p electron +1."]}, "run_times": {"this_property": ["r²SCAN+rVV10 single point with electric field gradients (14 atoms, 100 k-points): 11 s on 16 vCPUs (AMD EPYC).", "r²SCAN+rVV10 single point (14 atoms, 100 k-points): 12 s on 16 vCPUs (AMD EPYC).", "Together these used 6.1 vCPU-minutes."]}}